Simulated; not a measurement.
{"film": "amorphous In–Ga oxide (In:Ga = 1:5)", "defect": "one H in an oxygen vacancy", "method": "Plane-wave PAW DFT in VASP 6.6.1, with the potentials In_d, Ga_d_GW, Zn, O and H, at 450 eV, in a periodic amorphous cell of about 72 metal atoms, made self-consistent at the one k-point (¼, ¼, ¼). Each run begins with a rough one in PBEsol, which in a charged cell gives a BRMIX warning, as it starts from neutral atoms. Every run is a single point at a structure that r²SCAN relaxed in our DFT code, in a cell that a learned potential had quenched. A defect's structure is a minimum from a search about one site. It needn't be the lowest there, nor its charge the stable one. The cell has one defect for about 100 O, and a uniform background cancels any charge. Its O are matched to the perfect film's by the least movement, which also names any vacant site, and a distance from the defect is from the nearest of that site and its H. r²SCAN and LAK are meta-GGAs, and HSE06 is a screened hybrid. A shift is a core electron's binding energy, as XPS sees it, less its element's mean in the perfect cell. An initial-state shift has no hole, and is that of the depth of r²SCAN's 1s level, for the metals too. A shift with the hole comes from the cost in total energy of taking an electron from one atom's O 1s, In 3d, Ga 2p or Zn 2p shell and out of the cell, while the valence electrons relax, without spin, and the atoms and the other core electrons are held. That cost less the 1s level's depth is set against its mean over eight O, or two atoms of that metal, drawn at random from the perfect cell, and the difference is added to the initial-state shift. A defect's cell is aligned with the perfect one on the levels of the half of the atoms that lie furthest from the defect. The atoms described are any hydroxyl's O, the nearest metal to any H on metal and, where electrons are trapped, the nearby metal or pair of metals whose spheres gain most s electrons in r²SCAN. Beside an H, those must also match the metals that hold the electrons in our DFT code. If that leaves no O or no metal, the most changed one is added, which is that within 4 Å whose 1s level the defect moves most, up or down. In, Ga and Zn count as bonded to O within 2.65, 2.35 and 2.5 Å, and to H within 2.45, 2.2 and 2.25, and H to O within 1.3.", "film's_making": "The film is modelled by 8 cubic, periodic and stoichiometric cells of 180 atoms, with no surface and no hydrogen of their own. A learned potential cooled each from a melt, at 10 K/ps from 1,900 to 700 K, at no pressure. r²SCAN relaxed the cells to zero pressure, though a cube keeps a shear stress of about 1 GPa, and aged them: it put a vacancy (neutral, and +2) or a proton at each O, or a hydride beside each metal atom, relaxed, undid that and relaxed again, and kept any form that was over 0.04 eV lower with no O–O or metal–metal bond. A wider search can still find lower ones. A sputtered or ALD film isn't made so, and its structure may differ.", "known_errors": "An initial-state shift can have the wrong sign beside a defect: in our first 450 or so defects, r²SCAN's hole added 0.4 to 1.0 eV at a hydroxyl, and took 0.3 to 1.0 eV from a metal with trapped electrons, 0.2 ± 0.1 from a hydride's metal and 0.1 ± 0.2 from an O beside a vacancy. Beside a charged defect that was alone, with no free carriers, the shifts would be roughly 0.2 eV higher for each positive charge and lower for each negative one, which can be 100% of them, and that isn't added. The few drawn atoms leave the zero of the shifts with a hole unsure by about 0.04 eV, or 8% of a shift of 0.5 eV. In five defects' cells, a cutoff of 600 eV or four k-points moved r²SCAN's shifts by at most 0.01 eV, or 2% of their mean size. Between gases, such shifts were within about 5% of those of PySCF with all electrons, though each metal had only two or three gases. No larger cell was tried, and no second code has repeated a film.", "lab_check": "Against hydroxyls' measured O 1s shifts in eight crystalline hydroxides and oxyhydroxides, r²SCAN's were 14% (0.16 eV) off on average, mostly too small, which passes our bar of 25%. LAK's and HSE06's were 12% off. In amorphous InGaZnO₄, ZnGa₂O₄ and ZnAl₂O₄, seven separations of O 1s from a metal's line, less the same in that metal's own oxide, were 92% (0.23 eV) off in r²SCAN, which misses that bar, though the sources themselves scatter by 0.1 to 0.3 eV. The shifts of metal–metal bonds in GaSe and InSe had the right sign and were 33% too small, but are too few for a test. No shift at a vacancy or a hydride was checked.", "series": "XPS shifts: single H atoms in oxygen vacancies in amorphous In–Ga oxide (In:Ga = 1:5)", "cell": {"name": "cell 4, site 106", "atoms_with_no_defect": "In12 Ga60 O108", "side_Å": 13.06, "film's_density_g/cm³": 5.5}, "charge": "+1", "hydrogen_is": "H on metal", "metals_about_the_vacant_site_in_the_perfect_film": "Ga4", "atoms_within_4_Å_of_the_defect_or_described_below,_by_their_numbers_in_this_cell,_xyz_in_Å": "the vacant site: 0.49 -0.28 -0.20; H 179: 0.00 0.00 0.00; Ga 34: 0.24 0.95 1.25; Ga 62: 0.05 -2.44 -0.30; Ga 22: 0.36 0.09 -2.49; O 77: 0.17 -1.79 -2.02; O 96: 2.03 0.71 -1.75; Ga 46: 2.97 0.19 -0.24; O 86: -1.56 -1.98 0.59; O 82: 0.14 -0.34 2.67; O 157: 1.53 2.15 0.91; O 172: 1.33 -2.74 1.10; O 159: 2.82 -0.18 1.58; Ga 19: -1.34 -1.33 2.29; O 122: -1.30 1.82 1.96; O 132: 3.17 -1.64 -0.57; O 115: -1.46 0.35 -2.65; O 120: -1.39 2.74 -0.75; Ga 59: 3.07 -2.07 1.50; Ga 63: -2.45 2.57 0.72; O 152: 0.16 2.18 -2.94; O 168: -3.66 1.15 0.55; Ga 55: -1.73 2.34 -2.64; O 99: 0.10 -4.23 -0.67", "atoms": [{"line": "O 1s of atom 77", "is": "the most changed O within 4 Å", "neighbours_(and_how_many_O_each_metal_has)": "Ga at 1.84 Å (4 O), Ga at 1.89 Å (4 O), Ga at 1.95 Å (5 O)", "from_the_defect_Å": 2.39, "in_the_perfect_film": "Ga at 1.82 Å (4 O), Ga at 1.89 Å (5 O), Ga at 1.90 Å (5 O)", "moved_from_there_Å": 0.17, "initial-state_shift_in_r²SCAN_eV": 0.54, "of_which_the_change_from_the_perfect_film_eV": 0.68, "shift_with_the_hole_eV": {"r²SCAN": 0.54, "LAK": 0.55, "HSE06": 0.56}}, {"line": "Ga 2p of atom 34", "is": "the nearest metal to an H on metal", "neighbours": "O at 1.78, 1.91 and 1.92 Å; H at 1.59 Å; nearest metal Ga at 2.97 Å", "from_the_defect_Å": 1.59, "in_the_perfect_film": "O at 1.79, 1.86, 1.89 and 1.91 Å; nearest metal Ga at 2.93 Å", "moved_from_there_Å": 0.11, "initial-state_shift_in_r²SCAN_eV": 0.08, "of_which_the_change_from_the_perfect_film_eV": -0.11, "shift_with_the_hole_eV": {"r²SCAN": -0.11, "LAK": -0.1, "HSE06": -0.13}}], "other_atoms_within_4_Å": {"columns": "the atom (and its neighbours), its distance from the defect in Å, its initial-state shift in r²SCAN, and the change in that from the perfect film, in eV", "rows": ["Ga 62 (4 O, was 5 O) 2.20 0.21 0.53", "Ga 22 (5 O) 2.32 0.14 0.19", "O 96 (In2Ga2) 2.40 0.53 0.33", "Ga 46 (4 O, was 5 O) 2.52 0.25 0.20", "O 86 (InGa2) 2.59 0.54 0.22", "O 82 (Ga3) 2.69 0.70 -0.09", "O 157 (InGa) 2.79 -0.68 -0.23", "O 172 (Ga3) 2.90 0.19 0.42", "O 159 (Ga3) 2.94 0.14 0.27", "Ga 19 (4 O) 2.97 0.49 0.06", "O 122 (Ga3) 2.97 0.36 -0.19", "O 132 (Ga3) 3.03 -0.32 0.17", "O 115 (Ga3) 3.05 -0.12 -0.06", "O 120 (Ga3) 3.16 -0.32 -0.10", "Ga 59 (5 O) 3.58 -0.05 0.19", "Ga 63 (4 O) 3.62 0.07 -0.10", "O 152 (InGa3, was InGa2) 3.66 -0.17 0.29", "O 168 (Ga3) 3.88 0.81 -0.05", "Ga 55 (6 O, was 5 O) 3.93 -0.35 -0.23", "O 99 (Ga3) 4.00 -0.68 0.29"]}, "initial-state_shifts_in_r²SCAN_of_the_cell's_107_O": {"mean_change_from_the_perfect_film_of_the_14_within_4_Å_eV": 0.14, "greatest_eV": {"here": 1.01, "at_the_same_sites_in_the_perfect_film": 1.01}, "number_over_+0.8_eV": {"here": 3, "at_the_same_sites_in_the_perfect_film": 3}}, "rough_addition_to_the_shifts_beside_the_defect_if_it_were_alone,_with_no_background_or_free_carriers,_as_a_point_charge_in_the_film's_calculated_static_permittivity_eV": 0.22, "mean_seconds_for_one_hole_on_16_vCPUs,_with_the_last_two_starting_from_r²SCAN's_orbitals": {"the start in PBEsol": 212, "r²SCAN": 310, "LAK": 370, "HSE06": 2428}, "run_times": ["r²SCAN ground state, with core levels and field gradients, in VASP, 2 runs (180 atoms): 532 to 686 s each on 16 vCPUs (Intel Xeon).", "single points with a core hole in r²SCAN, then LAK, then HSE06, in VASP, 2 runs (180 atoms): 3,168 to 3,477 s each on 16 vCPUs (AMD EPYC).", "LAK ground state, with core levels and field gradients, in VASP (180 atoms): 1,266 s on 16 vCPUs (Intel Xeon).", "HSE06 ground state, with core levels and field gradients, in VASP (180 atoms): 3,238 s on 16 vCPUs (Intel Xeon)."]}